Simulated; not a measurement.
{"formula": "LiPd2AgH2", "space_group": "Cmmm", "property": "relaxed structure and formation energy", "method": {"name": "r²SCAN", "program": "dft", "known_error": "On compounds other than oxides and halides in our tests, it missed measured formation enthalpies by 0.06 eV per atom and volumes by 1.6% on average. Its competing phases and elements may have used any of our builds. Put on one zero, their energies agreed within 0.13 meV per atom in nine of ten, but about one magnetic run in fifty ended in another state."}, "notes": ["A learned potential took the relaxation's first steps, and DFT finished it. No distortion of lower symmetry was looked for, except any that an order of spins or orbitals brings, so the crystal may be unstable against one.", "The hull is built from a list of measured and predicted phases of these elements, in the same method. Most of those were relaxed by a learned potential and then loosely by DFT, which in a few left the potential's cell as it was.", "In our tests the cohesive energies of 22 transition metals missed by 0.4 eV per atom on average, and a compound carries its elements' errors in proportion.", "The states at the Fermi level are averaged over about 0.1 eV.", "The formation energy leaves out zero-point energy, which matters with so much hydrogen.", "The formation energy is relative to bcc Li, fcc Pd (ferromagnetic in r²SCAN, unlike the real metal; the moments lower that metal by about 10 meV per Pd atom), fcc Ag and H₂ molecules.", "Our list of phases has no other structure of this formula, so none was compared."], "structure": {"cell": {"a": 5.541, "b": 8.538, "c": 2.791}, "sites": [["Li", "2a", 0, 0, 0], ["Pd", "4f", 0.25, 0.25, 0.5], ["Ag", "2b", 0.5, 0, 0], ["H", "4i", 0, 0.2373, 0]], "relaxed_in": "r²SCAN", "before_relaxation": {"source": "a calculated one, made by putting other elements into a structure from the Materials Project or the Crystallography Open Database and relaxing it with the learned potential PET-OMat", "space_group": "Cmmm", "cell": {"a": 5.602, "b": 8.538, "c": 2.819}, "sites": [["Li", "2a", 0, 0, 0], ["Pd", "4f", 0.25, 0.25, 0.5], ["Ag", "2b", 0.5, 0, 0], ["H", "4i", 0, 0.239, 0]]}}, "values": {"formation_energy_eV_per_atom": -0.243, "energy_above_hull_meV_per_atom": 42, "cohesive_energy_eV_per_atom": 3.13, "band_gap_eV": 0.0, "states_at_fermi_level_per_eV_per_atom": 0.15, "unenhanced_sommerfeld_coefficient_mJ_per_K2_per_mol_of_atoms": 0.35, "density_g_per_cm3": 8.29, "volume_Å3_per_atom": 11.0, "magnetic_order": "none", "dimensions_of_bonding": 3, "is_polar": false, "nearest_neighbours_Å": {"Pd–H": 1.97, "Li–H": 2.03, "Ag–H": 2.24}, "neighbours": {"Li": "2 H at 2.03 Å (180° apart), 2 Ag at 2.77 Å, 2 Li at 2.79 Å and 8 Pd at 2.90 Å", "Pd": "4 H at 1.97 Å, 4 Pd (2 at 2.77 and 2 at 2.79 Å), 4 Li at 2.90 Å and 4 Ag at 2.90 Å", "Ag": "2 H at 2.24 Å (180° apart), 2 Li at 2.77 Å, 2 Ag at 2.79 Å and 8 Pd at 2.90 Å", "H": "4 Pd at 1.97 Å, 1 Li at 2.03 Å and 1 Ag at 2.24 Å [HPd₄LiAg octahedron, angles 87 to 93°]"}, "lowest_mixture_of_other_formulas": [{"formula": "LiPdH2", "space_group": "I4_1/amd", "share_of_atoms": 0.667, "formation_energy_eV_per_atom": -0.39, "structure_is_from": "OQMD"}, {"formula": "PdAg", "space_group": "R-3m", "share_of_atoms": 0.333, "formation_energy_eV_per_atom": -0.076, "structure_is_from": "the Materials Project"}], "energy_above_that_mixture_meV_per_atom": 42}, "notes_on_the_results": {"notes": ["Through its 4 H, Pd shares edges with 4 Pd, and corners with 4 Pd (Pd–H–Pd 174°). That count leaves out Li and Ag.", "No lower state came from starting with parallel spins."]}, "run_times": {"relaxation_and_ground_state": ["The learned potential PET-MAD, first guess at the structure, which DFT may not use (6 atoms): 11 s on 4 vCPUs (AMD EPYC).", "r²SCAN single point, 5 runs (6 atoms): from 7 s (448 k-points, light settings) to 16 s (448 k-points, spin-polarised, light settings) on 4 vCPUs (Intel Xeon), summing to 59 s.", "r²SCAN relaxation (6 atoms, 600 k-points, 5 steps): 20 s on 4 vCPUs (Intel Xeon).", "r²SCAN relaxation (6 atoms, 1,296 k-points, 5 steps): 14 s on 16 vCPUs (Intel Xeon).", "r²SCAN single point with band energies (6 atoms, 672 k-points, bands at 501 k-points): 7 s on 16 vCPUs (Intel Xeon).", "Together these used 12 vCPU-minutes."]}}